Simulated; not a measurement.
{"formula": "Y4GeAs2Se", "space_group": "P2/m", "property": "plasma frequency and Fermi velocity", "method": {"name": "r²SCAN", "program": "The DFT code and BoltzTraP2 26.3.1", "known_error": "In our tests on 28 metals, its plasma frequencies missed the measured ones by 13% in the median and were mostly too high, most of all in the magnets Fe and FeSn, at 1.7 and 2.6 times the measured."}, "notes": ["BoltzTraP2 interpolated the bands from 732 irreducible k-points. The sums over the Fermi surface are at 300 K, without spin–orbit coupling. The plasma frequency is Drude's, unscreened. All electrons are taken to have one mean free path λ, which isn't calculated. Correlations that make electrons heavier are left out."], "values": {"plasma_frequency_eV": 1.96, "rms_fermi_velocity_1e5_m_per_s": 5.55, "resistivity_times_mean_free_path_1e-16_ohm_m2": 75.1, "lowest_plasma_frequency_eV": 1.73, "highest_plasma_frequency_eV": 2.11, "resistivity_times_mean_free_path_along_best_axis_1e-16_ohm_m2": 65.7, "resistivity_times_mean_free_path_along_worst_axis_1e-16_ohm_m2": 91.5}, "structure": {"cell": {"a": 7.139, "b": 4.112, "c": 7.153, "beta": 109.23}, "sites": [["Y", "2m", 0.2556, 0, 0.7599], ["Y", "2n", 0.2512, 0.5, 0.2463], ["Ge", "1a", 0, 0, 0], ["As", "1e", 0.5, 0.5, 0], ["As", "1g", 0.5, 0, 0.5], ["Se", "1f", 0, 0.5, 0.5]], "relaxed_in": "r²SCAN", "starting_structure": "a calculated one from the Alexandria database"}, "ground_state": {"method": "r²SCAN", "program": "dft", "energy_above_hull_meV_per_atom": 12, "magnetic_order": "none"}, "notes_on_the_results": {"notes": ["The plasma frequency is 2.11 eV at 3° from [10−1], 2.02 along b and 1.73 at 3° from [101], with a root mean square of 1.96. On their own k-mesh, these sums have 0.12 states per eV and atom at the Fermi level.", "The resistivity times λ is 65.7 × 10⁻¹⁶ Ω m² along b, 72.4 at 4° from [10−1] and 91.5 at 4° from [101], with a harmonic mean of 75.1."]}, "run_times": {"this_property": ["r²SCAN single point with band energies, 5 runs (8 atoms, 240 k-points): from 12 s (bands at 320 k-points) to 20 s (bands at 732 k-points) on 16 vCPUs (AMD EPYC), summing to 74 s.", "BoltzTraP2, band interpolation and Boltzmann transport, 3 runs (8 atoms, 5 bands): from 3 s (113 irreducible k-points) to 6 s (732 irreducible k-points) on 4 vCPUs (AMD EPYC), summing to 12 s.", "Together these used 21 vCPU-minutes."]}}